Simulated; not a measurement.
{"material": "amorphous Ta₆₆Ge₂₃Ti₁₁ oxide", "family": "optical oxide films and glasses", "design": {"base": "Ta", "second": "Ge", "second_percent": 23, "third": "Ti", "third_percent": 11, "fourth": null, "fourth_percent": 0}, "nominal_atomic_percent": {"Ge": 6.91, "O": 69.97, "Ta": 19.82, "Ti": 3.3}, "method": "One cell of this glass, which learned potentials quenched from the melt and DFT then relaxed. One cell's values scatter about the glass's. Springs kept the hot anions from pairing. So fast a quench leaves more disorder than a real glass has, and the composition may really crystallise or unmix. VASP then calculated the cells in r²SCAN+rVV10 at one k-point, without spin. A cell counts as relaxed if no force is over 0.15 eV/Å. A learned potential proposes how the ions follow a strain or a field, and directions in which it slides are pinned. That can leave one cell's modulus a fifth too high. The moduli are Voigt's averages, an upper bound. Neighbours are counted within 1.32 times the cation's usual distance to its three nearest anions, and their means are over the cations. The mean bond length averages each kind of bond's median. The formation energy is from the elements' crystals and molecules, whose runs had their own cutoff and k-meshes, with no correction. The electrons' responses are plain r²SCAN's. The spectrum is of independent electrons on a finer mesh, with the empty bands raised by HSE06's shift. Tauc's line is fitted where α is 30,000 to 200,000 per cm, and no gap is given where it ends well below the cells' lowest transitions. The index is at 633 nm, from ε∞ in a finite field, with that spectrum's dispersion.", "check_against_measurements": {"summary": "Against measurements on dense films and bulk glasses of oxides and oxynitrides, this method's mean error, and its root-mean-square error in a change, were: density 1% low and 5% (45 cases); Young's modulus 18% low and 21% (29 cases); index 1% high and 3% (34 cases); dielectric constant κ 3% low and 37% (76 cases); Tauc gap 13% low and 23% (31 cases, and 1 with no value). Over amorphous materials of all sorts, they were 1% high and 2% for 50 bond lengths, and 1% high and 13% for 53 coordination numbers. No formation energy or thermal conductivity was compared.", "properties": {"density": {"bar": "met", "least_change_taken_as_resolved": "12%"}, "Young's modulus": {"bar": "missed, with an error in a change of 21% (23% among films), against a bar of 11% and 64% for predicting no change", "least_change_taken_as_resolved": "26%"}, "refractive index": {"bar": "missed, with an error in a change of 4.1% among films, against a bar of 3.5% and 19% for predicting no change", "least_change_taken_as_resolved": "7%"}, "dielectric constant κ": {"bar": "missed, with an error in a change of 37% (45% among films), against a bar of 15% and 90% for predicting no change", "least_change_taken_as_resolved": "57%"}, "Tauc gap": {"bar": "missed, with an error in a change of 23%, against a bar of 9% and 39% for predicting no change", "least_change_taken_as_resolved": "26%"}, "mean bond length": {"bar": "missed, with an error in a change of 2.7% among films, against a bar of 2% and 22% for predicting no change", "least_change_taken_as_resolved": "4%"}, "mean coordination number": {"bar": "missed, with an error in a change of 13% (15% among films), against a bar of 10% and 69% for predicting no change", "least_change_taken_as_resolved": "17%"}}}, "atoms_in_the_cell": {"Ge": 7, "O": 72, "Ta": 20, "Ti": 4}, "density_g_per_cm3": 6.429, "youngs_modulus_gpa": 79.689, "mean_coordination": 5.323, "mean_bond_length_angstrom": 1.907, "formation_energy_ev_per_atom": -2.77, "bulk_modulus_gpa": 44.76, "shear_modulus_gpa": 33.114, "failures": [], "structure_from_the_learned_potential": {"cubic_cell_side_angstrom": 11.375, "positions_angstrom": {"Ge": [[6.363, 1.416, 8.089], [7.4, 3.792, 2.377], [1.54, 2.745, 4.132], [7.906, 4.261, 7.865], [8.812, 10.972, 8.675], [4.534, 3.676, 5.372], [0.742, 7.251, 10.277]], "O": [[6.547, 7.181, 9.932], [9.614, 4.475, 8.067], [5.437, 0.459, 4.006], [10.123, 0.77, 7.894], [0.442, 2.239, 5.476], [8.72, 1.752, 5.554], [3.256, 8.706, 4.094], [1.548, 4.16, 7.646], [6.121, 9.321, 8.075], [0.627, 0.916, 0.261], [1.154, 10.827, 9.444], [2.15, 9.487, 6.56], [6.606, 2.929, 3.619], [3.882, 4.108, 7.003], [5.658, 7.296, 3.664], [5.024, 9.483, 2.271], [1.138, 10.184, 2.899], [7.814, 0.864, 2.925], [7.598, 5.322, 3.216], [5.76, 2.57, 5.837], [11.34, 5.98, 9.419], [1.983, 8.209, 9.504], [5.144, 5.215, 4.747], [0.781, 7.836, 4.941], [9.875, 11.026, 10.151], [10.199, 2.527, 10.385], [3.116, 3.376, 9.945], [11.319, 4.608, 0.897], [1.078, 6.597, 7.142], [2.815, 6.37, 2.855], [4.822, 1.997, 8.615], [6.929, 7.903, 5.8], [1.709, 6.44, 0.174], [2.651, 11.109, 4.781], [1.26, 1.979, 8.871], [3.465, 0.301, 2.283], [2.655, 4.213, 1.125], [1.243, 1.699, 2.801], [0.981, 4.331, 3.556], [7.425, 5.098, 6.352], [9.526, 10.523, 1.373], [4.779, 5.349, 11.032], [10.99, 8.503, 10.783], [6.555, 6.74, 1.085], [6.609, 3.956, 0.845], [7.234, 0.297, 9.216], [10.235, 0.469, 4.013], [7.935, 8.866, 3.013], [8.687, 5.201, 11.084], [2.938, 1.23, 6.924], [10.336, 9.246, 3.769], [6.873, 4.735, 9.188], [8.998, 3.209, 1.835], [6.45, 0.416, 6.625], [3.695, 10.627, 8.478], [9.381, 7.775, 1.243], [7.69, 10.666, 4.795], [8.381, 9.27, 9.631], [10.888, 5.153, 5.848], [7.225, 9.263, 0.41], [8.903, 6.858, 4.565], [3.097, 5.932, 9.089], [7.661, 2.556, 7.888], [2.407, 10.371, 0.322], [4.896, 10.008, 5.681], [2.484, 5.578, 5.198], [8.533, 10.095, 7.174], [11.298, 6.494, 2.982], [4.613, 9.265, 10.507], [3.254, 2.882, 4.466], [11.327, 10.686, 5.891], [3.98, 7.11, 6.358]], "Ta": [[4.165, 10.567, 3.668], [2.75, 9.852, 9.924], [8.925, 10.809, 3.208], [1.491, 5.364, 1.878], [0.052, 0.95, 9.849], [2.81, 5.891, 7.264], [1.171, 9.653, 4.884], [2.966, 2.631, 8.157], [9.779, 7.637, 3.105], [6.953, 1.377, 4.75], [10.448, 1.014, 5.888], [6.822, 9.715, 6.337], [6.354, 8.965, 9.901], [3.842, 6.943, 4.389], [9.353, 9.282, 11.339], [7.093, 6.193, 4.872], [6.661, 5.433, 10.95], [9.797, 3.84, 0.259], [6.459, 8.338, 2.003], [1.676, 0.138, 1.736]], "Ti": [[3.408, 10.753, 6.672], [3.117, 4.953, 10.724], [11.316, 5.119, 7.725], [0.679, 5.981, 4.856]]}}, "structure_relaxed_by_dft": {"cubic_cell_side_angstrom": 11.222, "positions_angstrom": {"Ge": [[6.291, 1.363, 8.068], [7.794, 4.067, 2.217], [1.528, 2.652, 4.06], [7.668, 4.215, 7.857], [8.699, 10.725, 8.6], [4.425, 3.672, 5.283], [0.863, 7.017, 10.23]], "O": [[6.225, 7.069, 9.673], [9.326, 4.549, 8.343], [5.415, 0.699, 3.837], [9.96, 0.726, 7.873], [0.545, 2.144, 5.465], [8.692, 1.682, 5.574], [3.225, 8.676, 3.987], [1.482, 3.994, 7.578], [5.976, 9.28, 7.919], [0.633, 0.894, 0.176], [1.03, 10.533, 9.31], [2.23, 9.388, 6.461], [7.347, 3.276, 3.695], [3.841, 4.058, 6.944], [5.527, 7.26, 3.639], [5.013, 9.497, 2.197], [1.09, 9.989, 2.844], [7.848, 0.931, 2.82], [7.805, 5.775, 2.934], [5.795, 2.687, 5.586], [11.216, 5.611, 9.58], [2.015, 7.938, 9.259], [5.056, 5.216, 4.669], [0.97, 7.623, 4.938], [9.715, 10.886, 10.096], [10.477, 2.755, 10.042], [2.716, 2.944, 9.917], [10.958, 5.262, 0.849], [0.898, 6.403, 7.192], [2.726, 6.271, 2.875], [4.779, 2.002, 8.613], [6.752, 7.787, 5.77], [1.941, 6.348, 0.256], [2.6, 11.032, 4.669], [1.24, 1.612, 8.325], [3.388, 0.398, 2.134], [2.217, 3.925, 1.214], [1.121, 1.631, 2.749], [0.865, 4.239, 3.594], [7.308, 5.016, 6.315], [9.531, 10.298, 1.376], [4.586, 4.662, 10.96], [10.92, 8.269, 10.632], [5.893, 6.739, 0.915], [6.581, 4.088, 0.994], [7.104, 0.172, 9.164], [10.183, 0.393, 4.008], [7.805, 8.693, 2.998], [8.32, 5.41, 10.711], [3.193, 1.332, 6.6], [10.174, 8.979, 3.789], [6.421, 4.594, 8.998], [9.164, 3.53, 1.235], [6.355, 0.476, 6.533], [3.579, 10.651, 8.397], [9.256, 7.572, 1.23], [7.566, 10.58, 4.667], [8.334, 9.024, 9.439], [10.619, 4.839, 5.898], [7.192, 9.055, 0.381], [8.872, 6.751, 4.864], [2.999, 5.571, 9.092], [7.621, 2.485, 7.896], [2.294, 10.072, 0.313], [4.872, 9.953, 5.465], [2.4, 5.405, 5.25], [8.463, 9.971, 7.017], [11.076, 6.344, 3.155], [4.55, 9.25, 10.356], [3.254, 2.885, 4.248], [11.22, 10.425, 5.911], [3.821, 7.055, 6.376]], "Ta": [[4.148, 10.611, 3.561], [2.648, 9.662, 9.741], [8.864, 10.623, 3.159], [1.321, 5.344, 1.929], [0.022, 0.94, 9.61], [2.724, 5.784, 7.284], [1.202, 9.469, 4.785], [2.933, 2.511, 8.032], [9.473, 7.382, 3.145], [7.021, 1.532, 4.59], [10.404, 0.918, 5.882], [6.729, 9.668, 6.217], [6.256, 8.873, 9.752], [3.71, 6.89, 4.39], [9.27, 9.048, 11.201], [7.042, 6.163, 4.866], [6.35, 5.361, 10.77], [9.868, 4.36, 10.848], [6.266, 8.182, 1.991], [1.594, 0.11, 1.65]], "Ti": [[3.452, 10.68, 6.564], [2.902, 4.515, 10.713], [11.096, 4.89, 7.667], [0.588, 5.798, 4.933]]}}, "run_times": ["melt and quench on the learned potential PET-MAD-S 1.6 (with VASP's single points, to correct its pressure), 6 runs (100 to 103 atoms): 5,986 to 12,760 s each on 4 vCPUs (AMD EPYC, Intel Xeon).", "r²SCAN+rVV10 relaxation in VASP, 6 runs (100 to 103 atoms): 808 to 4,603 s each on 16 vCPUs (AMD EPYC, Intel Xeon).", "r²SCAN response to a field in VASP, 4 runs (100 to 103 atoms): 1,434 to 4,194 s each on 16 vCPUs (AMD EPYC, Intel Xeon).", "r²SCAN+rVV10 force constants in VASP, 4 runs (100 to 103 atoms): 1,056 to 1,760 s each on 16 vCPUs (AMD EPYC, Intel Xeon).", "r²SCAN+rVV10 elastic constants in VASP, 6 runs (100 to 103 atoms): 1,751 to 3,271 s each on 16 vCPUs (AMD EPYC, Intel Xeon).", "HSE06 levels in VASP, 4 runs (100 to 103 atoms): 310 to 431 s each on 16 vCPUs (AMD EPYC).", "r²SCAN optical spectrum in VASP, 4 runs (100 to 103 atoms): 807 to 1,716 s each on 16 vCPUs (AMD EPYC, Intel Xeon)."]}